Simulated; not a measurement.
{"series": "recombinative desorption, as the site changes (reaction: F* + H* → HF(g); crystal: Ge; face: (001)-2×1; cover of the other sites: none)", "what_changes": "the site", "about": "These values are gathered from the members' own records, and the series may have further members that aren't given here. A pair of members is compared in the methods that have both. The methods disagree on it if two put it in opposite orders, each by more than any stated margin, and it's otherwise too close to tell if one is within that margin. Signs are counted likewise. A percentage is null where the mean size is within the margin. Agreement between methods doesn't show that they're right.", "quantities": [{"quantity": "the barrier from the lowest earlier minimum on the surface to the saddle, in eV", "methods_and_checks": ["Plane-wave PAW DFT on slabs in the DFT code, with no zero-point terms. A learned potential proposed the structures, r²SCAN+rVV10 converged them, and any other method is a single point on those. This sort of step missed our check against measurements. Against 6 measured barriers to the desorption of H₂ from Si, Ge and diamond, and of HCl and HBr from Ge, with zero-point terms added and the lowest of our mechanisms for each, r²SCAN+rVV10 was off by 0.33 eV on average (15% of their mean size), and too high in 4. On the same structures the error was 0.34 eV (15%) in HSE06-D3(BJ), 0.43 eV (19%) in rev-vdW-DF2, 0.49 eV (21%) in RPBE. Of 8 differences over 0.3 eV between those cases, r²SCAN+rVV10 had the right sign in 8, and was off by 0.63 eV (39%) on average. Most of the references rest on desorption peaks with an assumed prefactor, and are uncertain by about 15%. The largest misses, on diamond, are each for one mechanism. RPBE has no dispersion term, so can put a state that dispersion binds, as it does a large adsorbed molecule, far too high. The methods' agreement is therefore also counted without it."], "members": [{"member": "at facing atoms of two dimer rows (Ge–F and Ge–H)", "r²SCAN+rVV10": 1.79, "HSE06-D3(BJ)": 1.82, "rev-vdW-DF2": 1.44, "RPBE": 1.52}, {"member": "at neighbouring atoms of two dimers in one row (Ge–F and Ge–H)", "r²SCAN+rVV10": 1.67, "HSE06-D3(BJ)": 1.73, "rev-vdW-DF2": 1.39, "RPBE": 1.47}, {"member": "at the two atoms of one dimer (Ge–F and Ge–H)", "r²SCAN+rVV10": 1.69, "HSE06-D3(BJ)": 1.73, "rev-vdW-DF2": 1.47, "RPBE": 1.53}], "agreement": {"margin": 0.03, "all methods but RPBE": {"on_each_member's_sign": {"agree": 3, "disagree": 0}, "on_each_pair's_order": {"agree": 1, "disagree": 0, "too_close_to_tell": 2}}, "all methods": {"on_each_member's_sign": {"agree": 3, "disagree": 0}, "on_each_pair's_order": {"agree": 1, "disagree": 0, "too_close_to_tell": 2}}, "HSE06-D3(BJ) against r²SCAN+rVV10": {"on_each_member's_sign": {"agree": 3, "disagree": 0}, "on_each_pair's_order": {"agree": 2, "disagree": 0, "too_close_to_tell": 1}, "mean_difference": 0.0433, "mean_absolute_difference_as_percent_of_the_mean_size": 2.5, "mean_absolute_difference_in_changes_between_members_as_percent_of_their_mean_size": 25.0}, "rev-vdW-DF2 against r²SCAN+rVV10": {"on_each_member's_sign": {"agree": 3, "disagree": 0}, "on_each_pair's_order": {"agree": 1, "disagree": 0, "too_close_to_tell": 2}, "mean_difference": -0.283, "mean_absolute_difference_as_percent_of_the_mean_size": 16.5, "mean_absolute_difference_in_changes_between_members_as_percent_of_their_mean_size": 108.3}, "RPBE against r²SCAN+rVV10": {"on_each_member's_sign": {"agree": 3, "disagree": 0}, "on_each_pair's_order": {"agree": 1, "disagree": 0, "too_close_to_tell": 2}, "mean_difference": -0.21, "mean_absolute_difference_as_percent_of_the_mean_size": 12.2, "mean_absolute_difference_in_changes_between_members_as_percent_of_their_mean_size": 91.7}}}, {"quantity": "the largest rise on the whole way from the reactants to the products, any desorption included, in eV", "methods_and_checks": ["Plane-wave PAW DFT on slabs in the DFT code, with no zero-point terms. A learned potential proposed the structures, r²SCAN+rVV10 converged them, and any other method is a single point on those. This sort of step missed our check against measurements. Against 6 measured barriers to the desorption of H₂ from Si, Ge and diamond, and of HCl and HBr from Ge, with zero-point terms added and the lowest of our mechanisms for each, r²SCAN+rVV10 was off by 0.33 eV on average (15% of their mean size), and too high in 4. On the same structures the error was 0.34 eV (15%) in HSE06-D3(BJ), 0.43 eV (19%) in rev-vdW-DF2, 0.49 eV (21%) in RPBE. Of 8 differences over 0.3 eV between those cases, r²SCAN+rVV10 had the right sign in 8, and was off by 0.63 eV (39%) on average. Most of the references rest on desorption peaks with an assumed prefactor, and are uncertain by about 15%. The largest misses, on diamond, are each for one mechanism. RPBE has no dispersion term, so can put a state that dispersion binds, as it does a large adsorbed molecule, far too high. The methods' agreement is therefore also counted without it."], "members": [{"member": "at facing atoms of two dimer rows (Ge–F and Ge–H)", "r²SCAN+rVV10": 1.79, "HSE06-D3(BJ)": 1.82, "rev-vdW-DF2": 1.44, "RPBE": 1.52}, {"member": "at neighbouring atoms of two dimers in one row (Ge–F and Ge–H)", "r²SCAN+rVV10": 1.67, "HSE06-D3(BJ)": 1.73, "rev-vdW-DF2": 1.39, "RPBE": 1.47}, {"member": "at the two atoms of one dimer (Ge–F and Ge–H)", "r²SCAN+rVV10": 1.69, "HSE06-D3(BJ)": 1.73, "rev-vdW-DF2": 1.47, "RPBE": 1.53}], "agreement": {"margin": 0.03, "all methods but RPBE": {"on_each_member's_sign": {"agree": 3, "disagree": 0}, "on_each_pair's_order": {"agree": 1, "disagree": 0, "too_close_to_tell": 2}}, "all methods": {"on_each_member's_sign": {"agree": 3, "disagree": 0}, "on_each_pair's_order": {"agree": 1, "disagree": 0, "too_close_to_tell": 2}}, "HSE06-D3(BJ) against r²SCAN+rVV10": {"on_each_member's_sign": {"agree": 3, "disagree": 0}, "on_each_pair's_order": {"agree": 2, "disagree": 0, "too_close_to_tell": 1}, "mean_difference": 0.0433, "mean_absolute_difference_as_percent_of_the_mean_size": 2.5, "mean_absolute_difference_in_changes_between_members_as_percent_of_their_mean_size": 25.0}, "rev-vdW-DF2 against r²SCAN+rVV10": {"on_each_member's_sign": {"agree": 3, "disagree": 0}, "on_each_pair's_order": {"agree": 1, "disagree": 0, "too_close_to_tell": 2}, "mean_difference": -0.283, "mean_absolute_difference_as_percent_of_the_mean_size": 16.5, "mean_absolute_difference_in_changes_between_members_as_percent_of_their_mean_size": 108.3}, "RPBE against r²SCAN+rVV10": {"on_each_member's_sign": {"agree": 3, "disagree": 0}, "on_each_pair's_order": {"agree": 1, "disagree": 0, "too_close_to_tell": 2}, "mean_difference": -0.21, "mean_absolute_difference_as_percent_of_the_mean_size": 12.2, "mean_absolute_difference_in_changes_between_members_as_percent_of_their_mean_size": 91.7}}}, {"quantity": "the reaction energy, in eV", "methods_and_checks": ["Plane-wave PAW DFT on slabs in the DFT code, with no zero-point terms. A learned potential proposed the structures, r²SCAN+rVV10 converged them, and any other method is a single point on those. This sort of step missed our check against measurements. Against 6 measured barriers to the desorption of H₂ from Si, Ge and diamond, and of HCl and HBr from Ge, with zero-point terms added and the lowest of our mechanisms for each, r²SCAN+rVV10 was off by 0.33 eV on average (15% of their mean size), and too high in 4. On the same structures the error was 0.34 eV (15%) in HSE06-D3(BJ), 0.43 eV (19%) in rev-vdW-DF2, 0.49 eV (21%) in RPBE. Of 8 differences over 0.3 eV between those cases, r²SCAN+rVV10 had the right sign in 8, and was off by 0.63 eV (39%) on average. Most of the references rest on desorption peaks with an assumed prefactor, and are uncertain by about 15%. The largest misses, on diamond, are each for one mechanism. RPBE has no dispersion term, so can put a state that dispersion binds, as it does a large adsorbed molecule, far too high. The methods' agreement is therefore also counted without it."], "members": [{"member": "at facing atoms of two dimer rows (Ge–F and Ge–H)", "r²SCAN+rVV10": 1.32, "HSE06-D3(BJ)": 1.08, "rev-vdW-DF2": 0.98, "RPBE": 0.74}, {"member": "at neighbouring atoms of two dimers in one row (Ge–F and Ge–H)", "r²SCAN+rVV10": 1.4, "HSE06-D3(BJ)": 1.17, "rev-vdW-DF2": 1.05, "RPBE": 0.82}, {"member": "at the two atoms of one dimer (Ge–F and Ge–H)", "r²SCAN+rVV10": 1.63, "HSE06-D3(BJ)": 1.43, "rev-vdW-DF2": 1.24, "RPBE": 1.02}], "agreement": {"margin": 0.03, "all methods but RPBE": {"on_each_member's_sign": {"agree": 3, "disagree": 0}, "on_each_pair's_order": {"agree": 3, "disagree": 0}}, "all methods": {"on_each_member's_sign": {"agree": 3, "disagree": 0}, "on_each_pair's_order": {"agree": 3, "disagree": 0}}, "HSE06-D3(BJ) against r²SCAN+rVV10": {"on_each_member's_sign": {"agree": 3, "disagree": 0}, "on_each_pair's_order": {"agree": 3, "disagree": 0}, "mean_difference": -0.223, "mean_absolute_difference_as_percent_of_the_mean_size": 15.4, "mean_absolute_difference_in_changes_between_members_as_percent_of_their_mean_size": 12.9}, "rev-vdW-DF2 against r²SCAN+rVV10": {"on_each_member's_sign": {"agree": 3, "disagree": 0}, "on_each_pair's_order": {"agree": 3, "disagree": 0}, "mean_difference": -0.36, "mean_absolute_difference_as_percent_of_the_mean_size": 24.8, "mean_absolute_difference_in_changes_between_members_as_percent_of_their_mean_size": 16.1}, "RPBE against r²SCAN+rVV10": {"on_each_member's_sign": {"agree": 3, "disagree": 0}, "on_each_pair's_order": {"agree": 3, "disagree": 0}, "mean_difference": -0.59, "mean_absolute_difference_as_percent_of_the_mean_size": 40.7, "mean_absolute_difference_in_changes_between_members_as_percent_of_their_mean_size": 9.7}}}]}